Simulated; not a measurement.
{"formula": "RbGeH2", "space_group": "C2", "property": "relaxed structure and formation energy", "method": {"name": "r²SCAN+rVV10", "program": "dft"}, "notes": ["The hull is built from a list of measured and predicted phases of these elements, in the same method. Most of those were relaxed by a learned potential and then loosely by DFT, which in a few left the potential's cell as it was.", "The formation energy leaves out zero-point energy, which matters with so much hydrogen.", "A label such as H1 counts that element's sites, in the structure's order.", "The formation energy is relative to bcc Rb, diamond Ge and H₂ molecules.", "Our list of phases has no other structure of this formula, so none was compared.", "The gap in r²SCAN+rVV10 is typically 20 to 30% too narrow, by our tests."], "values": {"formation_energy_eV_per_atom": -0.192, "energy_above_hull_meV_per_atom": 23, "cohesive_energy_eV_per_atom": 2.58, "band_gap_eV": 2.27, "gap_is_direct": false, "least_direct_gap_eV": 2.37, "density_g_per_cm3": 2.8, "volume_Å3_per_atom": 23.77, "magnetic_order": "none", "dimensions_of_bonding": 3, "is_polar": true, "nearest_neighbours_Å": {"Ge–H": 1.6, "Rb–H": 2.86}, "neighbours": {"Rb": "5 H at 2.86 to 2.99 Å", "Ge": "2 H at 1.60 Å (92° apart) and 1 Ge at 2.54 Å", "H1": "1 Ge at 1.60 Å and 2 Rb at 2.94 and 2.98 Å", "H2": "1 Ge at 1.60 Å and 3 Rb (1 at 2.86, 1 at 2.97 and 1 at 2.99 Å)"}, "shortest_distances_of_other_pairs_Å": {"Rb–Ge": 3.51}, "lowest_mixture_of_other_formulas": [{"formula": "RbGeH3", "space_group": "Pnma", "share_of_atoms": 0.833, "formation_energy_eV_per_atom": -0.201, "structure_is_by_analogy": true}, {"formula": "RbGe", "space_group": "P-43n", "share_of_atoms": 0.167, "formation_energy_eV_per_atom": -0.284, "structure_is_from": "the Materials Project"}], "energy_above_that_mixture_meV_per_atom": 23}, "structure": {"cell": {"a": 11.69, "b": 5.355, "c": 8.055, "beta": 131.05}, "sites": [["Rb", "4c", 0.2415, 0, 0.2436], ["Ge", "4c", -0.005, 0.4795, 0.8376], ["H", "4c", 0.013, 0.7692, 0.8089], ["H", "4c", 0.186, 0.4973, 0.3409]], "relaxed_in": "r²SCAN+rVV10", "before_relaxation": {"source": "a calculated one from the Alexandria database", "space_group": "C2", "cell": {"a": 11.917, "b": 5.399, "c": 8.148, "beta": 130.19}, "sites": [["Rb", "4c", 0.2397, 0, 0.2436], ["Ge", "4c", 0.0011, 0.4828, 0.842], ["H", "4c", 0.0139, 0.7761, 0.8147], ["H", "4c", 0.1765, 0.4944, 0.3369]]}}, "notes_on_the_results": {"notes": ["DFT reaches this structure both by itself and after a learned potential has taken the relaxation's first steps. No distortion of lower symmetry was looked for, except any that an order of spins or orbitals brings, so the crystal may be unstable against one.", "The strongest bonds, judged by their lengths, form a three-dimensional network only if contacts that aren't among the listed neighbours are counted too, of which the shortest is Rb–Ge at 3.55 Å.", "No moments survive from a start with parallel spins.", "The band gap is indirect, from the zone-boundary point k = (1, 0, −0.5) to a point near k = (0.29, 0, −0.44). The least direct gap lies at a point near k = (0.33, 0.01, −0.43). Here k is in the reciprocal axes of the conventional cell."], "on_the_method": {"known_error": "On compounds with a large volume per atom in our tests, it missed measured formation enthalpies by 0.06 eV per atom and volumes by 1.7% on average. Its competing phases and elements may have used any of our builds. Put on one zero, their energies agreed within 0.13 meV per atom in nine of ten, but about one magnetic run in fifty ended in another state."}}, "run_times": {"relaxation_and_ground_state": ["The learned potential PET-MAD, first guess at the structure, which DFT may not use (8 atoms): 14 s on 4 vCPUs (AMD EPYC).", "r²SCAN+rVV10 single point, 3 runs (8 atoms): from 8 s to 12 s (both of those: 45 k-points, spin-polarised) on 4 vCPUs, summing to 31 s.", "r²SCAN+rVV10 relaxation, 2 runs (8 atoms): 9 s (36 k-points, 5 steps) and 12 s (45 k-points, 7 steps) on 4 vCPUs.", "r²SCAN+rVV10 single point with band energies (8 atoms, 45 k-points, bands at 104 k-points): 7 s on 16 vCPUs (Intel Xeon).", "r²SCAN+rVV10 single point with band energies, 2 runs (8 atoms, 45 k-points): 9 s (bands at 45 k-points) and 14 s (bands at 65 k-points) on 4 vCPUs.", "Together these used 7.8 vCPU-minutes."]}}